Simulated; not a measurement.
{"material": "Co(0001) on SiO₂(0001) (quartz structure)", "family": "metal films on oxides and halides", "design": {"metal": "Co(0001)", "substrate": "SiO2(0001)"}, "interface": "Co(0001) on SiO₂(0001) (quartz structure)", "metal_structure": "hcp", "model": "A clean film on a clean face, at 0 K. It is strained to a common cell with at least six of its atoms to a layer, and never to a smaller one or a multiple of that, even where the two lattices match, so it usually meets the face at many different sites. The work of adhesion is the work to part them, or twice the metal's surface energy if that is less. The contact angle follows from it by the Young–Dupré equation.", "method": "r²SCAN+rVV10 with PAW at 450 eV, in the DFT code. The learned potential PET-MAD searched for the face's reconstruction and the film's placing, and DFT relaxed the lowest that it found, with the ceramic's lower half held and the film's outer layers rigid. There is no dipole correction. Each material's crystal and surface energy, and an insulator's band edges, were calculated once beforehand, and aren't among this design's timed runs.", "check_against_measurements": {"summary": "The work of adhesion was compared with published wetting, mostly read at second hand (Harding 1970, Ogino 1973, Li 1992, Gladkikh 2015, and others). Nearly all is of liquid drops, whose works were divided by 0.78, the median ratio of the liquids' measured tensions to the calculated surface energies. On 46 pairs, changes were 0.73 J/m² off, against 0.84 for predicting none, but changes of substrate alone were no better than predicting none, and Fe, Co and Ni on silica came out about 1 J/m² too low. So the least change is supported only for a change of metal. A single contact angle, fitted to all pairs, does better, at 0.60. Pairs that reacted in the laboratory were left out, though some are allowed here, such as Ti on MgO. The angle was not scored, and the height and the barrier are unchecked. Three pairs that were found later, on Y₂O₃ and BaTiO₃, were missed by 0.4 to 0.6 J/m², and leave those figures nearly as they are. Only 16 of the listed crystals were compared, so the rest are unchecked, as are films of Sb, Bi and compounds.", "properties": {"work of adhesion": {"bar": "missed, with an error in a change of 0.73 J/m² where at most 0.45 was allowed, and 73% of signs right where 80% were needed", "least_change_taken_as_resolved": "0.8 J/m²"}}, "failed": {"a work of adhesion's change between two substrates": "an error in a change of 0.68 J/m², against a bar of 0.45 and 0.60 for predicting no change"}}, "warnings": ["The pair was screened for reactions by a potential with no spin, which can miss this metal's."], "caution": "Some of these results are doubtful; see the notes after them.", "work_of_adhesion_J_per_m2": 0.32, "work_to_part_J_per_m2": 0.32, "work_to_part_before_sides_relax_J_per_m2": 0.32, "work_to_part_by_PET_MAD_J_per_m2": 0.12, "contact_angle_degrees": 151, "metal_surface_energy_J_per_m2": 2.55, "ceramic_surface_energy_mean_of_both_faces_J_per_m2": 0.79, "area_angstrom2": 61.7, "film_principal_strains": [-0.0502, -0.0502], "angle_as_laid_between_film_shortest_in_plane_bond_and_face_shortest_repeat_degrees": 16.1, "k_mesh": [4, 4, 1], "electron_barrier_with_HSE06_edges_eV": 3.07, "ceramic_HSE06_gap_on_its_mesh_eV": 7.9, "barrier_range_over_the_middle_atoms_eV": 0.1, "barrier_definition": "The bulk's HSE06 conduction edge, lined up on the electrostatic potential at the slab's middle atoms, less the slab's r²SCAN+rVV10 Fermi level. The range is the span of those atoms' line-ups. That span is between single sites of a thin, relaxed slab, and isn't the mean's error. In 101 test designs the innermost atoms alone moved the mean by at most about 0.25 eV.", "bulk_HSE06_and_r2SCAN_edges_seconds_on_16_CPUs": 21, "structure_relaxed_by_PET_MAD": {"cell_angstrom": [[0.0, -8.44, 0.0], [7.309, -4.22, 0.0], [0.0, 0.0, 33.893]], "elements": ["O", "O", "O", "Si", "Si", "Si", "O", "O", "O", "O", "O", "O", "Si", "Si", "Si", "O", "O", "O", "O", "O", "O", "Si", "Si", "Si", "O", "O", "O", "O", "O", "O", "Si", "Si", "Si", "O", "O", "O", "O", "O", "O", "Si", "Si", "Si", "O", "O", "O", "O", "O", "O", "Si", "Si", "Si", "O", "O", "O", "O", "O", "O", "Si", "Si", "Si", "O", "O", "O", "O", "O", "O", "Si", "Si", "Si", "O", "O", "O", "O", "O", "O", "Si", "Si", "Si", "O", "O", "O", "Co", "Co", "Co", "Co", "Co", "Co", "Co", "Co", "Co", "Co", "Co", "Co", "Co", "Co", "Co", "Co", "Co", "Co", "Co", "Co", "Co", "Co", "Co", "Co", "Co", "Co", "Co", "Co", "Co", "Co", "Co", "Co", "Co", "Co", "Co", "Co", "Co", "Co", "Co", "Co", "Co", "Co", "Co", "Co", "Co", "Co", "Co", "Co", "Co", "Co", "Co", "Co"], "positions_angstrom": [[4.283, -10.373, 5.584], [1.847, -6.153, 5.584], [6.72, -6.153, 5.584], [3.694, -8.987, 6.124], [1.257, -4.767, 6.124], [6.13, -4.767, 6.124], [7.093, -11.983, 5.731], [4.657, -7.763, 5.731], [2.22, -3.543, 5.731], [2.231, -8.72, 5.5], [7.104, -8.72, 5.5], [4.667, -4.5, 5.5], [1.318, -7.563, 6.151], [6.191, -7.563, 6.151], [3.755, -3.343, 6.151], [1.113, -4.883, 7.738], [5.986, -4.883, 7.738], [3.549, -9.103, 7.738], [1.45, -7.615, 7.778], [6.323, -7.615, 7.778], [3.887, -3.395, 7.778], [2.37, -8.571, 8.711], [7.243, -8.571, 8.711], [4.807, -4.351, 8.711], [6.28, -9.734, 9.27], [3.844, -5.514, 9.27], [1.407, -1.294, 9.27], [3.076, -7.883, 9.984], [0.639, -3.663, 9.984], [5.512, -3.663, 9.984], [3.735, -6.518, 10.525], [1.298, -2.298, 10.525], [6.171, -10.738, 10.525], [0.341, -6.737, 11.128], [5.214, -6.737, 11.128], [2.777, -2.517, 11.128], [2.785, -5.953, 11.708], [0.349, -1.733, 11.708], [5.222, -10.173, 11.708], [1.306, -6.179, 12.306], [6.178, -6.179, 12.306], [3.742, -10.399, 12.306], [0.809, -4.779, 12.944], [5.678, -4.779, 12.938], [3.241, -9.002, 12.945], [1.32, -7.295, 13.487], [6.193, -7.294, 13.488], [3.757, -3.073, 13.488], [2.261, -8.447, 14.102], [7.135, -8.447, 14.1], [4.698, -4.228, 14.096], [6.289, -9.695, 14.675], [3.845, -5.47, 14.672], [1.412, -1.25, 14.686], [3.058, -7.835, 15.37], [0.616, -3.616, 15.373], [5.501, -3.625, 15.364], [3.587, -6.427, 15.929], [1.149, -2.213, 15.939], [6.028, -10.658, 15.928], [7.298, -10.992, 16.892], [4.863, -6.754, 16.887], [2.42, -2.555, 16.898], [2.542, -5.676, 16.923], [0.11, -1.463, 16.94], [4.977, -9.911, 16.916], [0.1, -6.85, 18.509], [4.976, -6.847, 18.502], [2.539, -2.629, 18.514], [5.954, -10.844, 19.171], [3.521, -6.628, 19.169], [1.091, -2.403, 19.192], [0.684, -8.274, 18.963], [5.566, -8.276, 18.931], [3.126, -4.057, 18.955], [0.124, -1.282, 18.546], [4.993, -9.72, 18.52], [2.558, -5.499, 18.529], [3.5, -9.904, 19.073], [1.062, -5.69, 19.076], [5.938, -5.697, 19.09], [4.01, -5.238, 22.44], [4.574, -7.514, 22.444], [6.821, -8.164, 22.43], [9.071, -8.811, 22.442], [5.136, -9.784, 22.45], [7.384, -10.433, 22.444], [9.634, -11.083, 22.44], [5.697, -12.055, 22.429], [7.946, -12.703, 22.428], [10.198, -13.355, 22.426], [6.257, -14.329, 22.427], [8.508, -14.978, 22.416], [3.449, -11.407, 22.444], [10.007, -9.785, 24.392], [3.259, -7.84, 24.39], [5.51, -8.486, 24.39], [7.758, -9.135, 24.391], [3.821, -10.11, 24.391], [6.073, -10.761, 24.391], [8.322, -11.409, 24.388], [4.386, -12.384, 24.389], [6.634, -13.032, 24.381], [8.882, -13.683, 24.377], [4.948, -6.214, 24.39], [7.196, -6.862, 24.378], [9.442, -15.952, 24.386], [4.011, -5.24, 26.39], [4.573, -7.512, 26.39], [6.822, -8.162, 26.39], [9.071, -8.811, 26.39], [5.135, -9.785, 26.39], [7.384, -10.434, 26.39], [9.633, -11.083, 26.39], [5.697, -12.057, 26.39], [7.946, -12.706, 26.39], [10.195, -13.355, 26.39], [6.26, -14.329, 26.39], [8.508, -14.978, 26.39], [3.448, -11.408, 26.39], [10.008, -9.785, 28.393], [3.261, -7.837, 28.393], [5.51, -8.486, 28.393], [7.759, -9.135, 28.393], [3.823, -10.109, 28.393], [6.072, -10.758, 28.393], [8.321, -11.408, 28.393], [4.385, -12.382, 28.393], [6.634, -13.031, 28.393], [8.883, -13.68, 28.393], [4.948, -6.214, 28.393], [7.196, -6.863, 28.393], [9.446, -15.952, 28.393]]}, "structure_relaxed_by_DFT": {"cell_angstrom": [[0.0, -8.44, 0.0], [7.309, -4.22, 0.0], [0.0, 0.0, 33.893]], "elements": ["O", "O", "O", "Si", "Si", "Si", "O", "O", "O", "O", "O", "O", "Si", "Si", "Si", "O", "O", "O", "O", "O", "O", "Si", "Si", "Si", "O", "O", "O", "O", "O", "O", "Si", "Si", "Si", "O", "O", "O", "O", "O", "O", "Si", "Si", "Si", "O", "O", "O", "O", "O", "O", "Si", "Si", "Si", "O", "O", "O", "O", "O", "O", "Si", "Si", "Si", "O", "O", "O", "O", "O", "O", "Si", "Si", "Si", "O", "O", "O", "O", "O", "O", "Si", "Si", "Si", "O", "O", "O", "Co", "Co", "Co", "Co", "Co", "Co", "Co", "Co", "Co", "Co", "Co", "Co", "Co", "Co", "Co", "Co", "Co", "Co", "Co", "Co", "Co", "Co", "Co", "Co", "Co", "Co", "Co", "Co", "Co", "Co", "Co", "Co", "Co", "Co", "Co", "Co", "Co", "Co", "Co", "Co", "Co", "Co", "Co", "Co", "Co", "Co", "Co", "Co", "Co", "Co", "Co", "Co"], "positions_angstrom": [[4.283, -10.373, 5.584], [1.847, -6.153, 5.584], [6.72, -6.153, 5.584], [3.694, -8.987, 6.124], [1.257, -4.767, 6.124], [6.13, -4.767, 6.124], [7.093, -11.983, 5.731], [4.657, -7.763, 5.731], [2.22, -3.543, 5.731], [2.231, -8.72, 5.5], [7.104, -8.72, 5.5], [4.667, -4.5, 5.5], [1.318, -7.563, 6.151], [6.191, -7.563, 6.151], [3.755, -3.343, 6.151], [1.113, -4.883, 7.738], [5.986, -4.883, 7.738], [3.549, -9.103, 7.738], [1.45, -7.615, 7.778], [6.323, -7.615, 7.778], [3.887, -3.395, 7.778], [2.37, -8.571, 8.711], [7.243, -8.571, 8.711], [4.807, -4.351, 8.711], [6.28, -9.734, 9.27], [3.844, -5.514, 9.27], [1.407, -1.294, 9.27], [3.076, -7.883, 9.984], [0.639, -3.663, 9.984], [5.512, -3.663, 9.984], [3.735, -6.518, 10.525], [1.298, -2.298, 10.525], [6.171, -10.738, 10.525], [0.341, -6.737, 11.128], [5.214, -6.737, 11.128], [2.777, -2.517, 11.128], [2.785, -5.953, 11.708], [0.349, -1.733, 11.708], [5.222, -10.173, 11.708], [1.306, -6.179, 12.306], [6.178, -6.179, 12.306], [3.742, -10.399, 12.306], [0.813, -4.772, 12.928], [5.684, -4.772, 12.927], [3.246, -8.994, 12.93], [1.312, -7.302, 13.475], [6.185, -7.303, 13.474], [3.748, -3.083, 13.475], [2.251, -8.459, 14.09], [7.125, -8.459, 14.088], [4.688, -4.24, 14.087], [6.279, -9.724, 14.619], [3.839, -5.502, 14.618], [1.401, -1.279, 14.626], [3.041, -7.853, 15.36], [0.6, -3.632, 15.36], [5.476, -3.636, 15.358], [3.583, -6.438, 15.901], [1.144, -2.219, 15.906], [6.02, -10.662, 15.9], [7.308, -10.985, 16.834], [4.872, -6.754, 16.834], [2.432, -2.542, 16.838], [2.541, -5.664, 16.869], [0.105, -1.449, 16.88], [4.978, -9.888, 16.868], [0.109, -6.839, 18.459], [4.983, -6.837, 18.458], [2.547, -2.618, 18.462], [5.954, -10.851, 19.103], [3.518, -6.631, 19.102], [1.086, -2.409, 19.116], [0.708, -8.264, 18.891], [5.583, -8.264, 18.879], [3.146, -4.045, 18.885], [0.127, -1.269, 18.493], [4.999, -9.708, 18.48], [2.562, -5.487, 18.482], [3.498, -9.883, 19.014], [1.06, -5.664, 19.013], [5.935, -5.668, 19.024], [4.018, -5.234, 22.371], [4.582, -7.508, 22.379], [6.828, -8.157, 22.363], [9.078, -8.805, 22.375], [5.144, -9.779, 22.386], [7.394, -10.426, 22.378], [9.642, -11.078, 22.368], [5.706, -12.049, 22.36], [7.956, -12.698, 22.363], [10.206, -13.351, 22.358], [6.266, -14.321, 22.361], [8.516, -14.973, 22.345], [3.457, -11.403, 22.377], [10.018, -9.78, 24.372], [3.27, -7.833, 24.368], [5.521, -8.48, 24.375], [7.768, -9.13, 24.372], [3.832, -10.103, 24.374], [6.082, -10.755, 24.373], [8.332, -11.403, 24.371], [4.396, -12.376, 24.369], [6.644, -13.025, 24.364], [8.893, -13.676, 24.359], [4.958, -6.208, 24.372], [7.207, -6.857, 24.359], [9.454, -15.946, 24.368], [4.015, -5.233, 26.487], [4.577, -7.506, 26.487], [6.826, -8.155, 26.487], [9.075, -8.804, 26.487], [5.139, -9.778, 26.487], [7.388, -10.427, 26.487], [9.637, -11.076, 26.487], [5.702, -12.05, 26.487], [7.95, -12.699, 26.487], [10.2, -13.348, 26.487], [6.264, -14.322, 26.487], [8.513, -14.972, 26.487], [3.453, -11.401, 26.487], [10.012, -9.778, 28.491], [3.265, -7.83, 28.491], [5.514, -8.479, 28.491], [7.763, -9.128, 28.491], [3.827, -10.102, 28.491], [6.076, -10.752, 28.491], [8.325, -11.401, 28.491], [4.39, -12.375, 28.491], [6.639, -13.024, 28.491], [8.888, -13.673, 28.491], [4.952, -6.207, 28.491], [7.201, -6.856, 28.491], [9.45, -15.945, 28.491]]}, "notes_on_the_results": {"known_limit": "The work to part is the strained film's, while the metal's surface energy is the unstrained one. The contact angle, the cap on the work of adhesion and any interface energy therefore mix the two, and may be biased where the strain changes the film's area by over 5%, as it does in this cell. The size of that bias wasn't calculated. "}, "run_times": ["search of a film's placings with PET-MAD (133 atoms): 71 s on 16 vCPUs (Intel Xeon).", "r²SCAN+rVV10 relaxation of a slab (133 atoms): 488 s on 60 vCPUs (AMD EPYC).", "r²SCAN+rVV10 relaxation of a slab, 4 runs (52 to 81 atoms): 59 to 508 s each on 16 vCPUs (AMD EPYC, Intel Xeon).", "r²SCAN+rVV10 levels of a slab (133 atoms): 118 s on 60 vCPUs (AMD EPYC)."]}